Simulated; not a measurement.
{"formula": "Fe3Co5", "space_group": "P4/mmm", "property": "magnetic moments under pressure", "method": {"name": "r²SCAN, from cells of slightly less and more volume with the shape and atoms relaxed, at 0 K", "program": "dft", "known_error": "In our tests of r²SCAN on three strongly magnetic metals, the net moment's fall with pressure was within 12% of the measured one in two of them, but three times too small in YFe₂, and in 29 crystals whose d ln m/d ln V was 1 or more, another meta-GGA found no magnetic order in half, and typically differed by a factor of two in the rest."}, "notes": ["The remaining notes are on the crystal's structure and ground state.", "r²SCAN puts the magnetic metals Cr, Fe and Co too low in energy beside many of their compounds, so one that has been made can seem unstable, most of all where that element is among its competing phases.", "r²SCAN can give a metal moments that are too large, or that the real one lacks, and can choose the wrong order."], "structure": {"cell": {"a": 5.65, "c": 2.832}, "sites": [["Fe", "1a", 0, 0, 0], ["Fe", "2f", 0, 0.5, 0], ["Co", "1c", 0.5, 0.5, 0], ["Co", "4k", 0.2507, 0.2507, 0.5]], "relaxed_in": "r²SCAN", "starting_structure": "a calculated one from the Alexandria database"}, "values": {"log_moment_slope_with_log_volume": 0.42, "hydrostatic_bulk_modulus_GPa": 197}, "ground_state": {"method": "r²SCAN", "program": "dft", "energy_above_hull_meV_per_atom": 17, "magnetic_order": "ferromagnetic"}, "notes_on_the_results": {"notes": ["With 2% less and more volume (steps of 0.02 in ln V), and the shape and atoms relaxed, in the same magnetic order, the pressure changes by +4.14 and −3.74 GPa, which is a bulk modulus of 197 GPa. Each 1% of volume changes a by 0.32% and c by 0.36%.", "The integral of the spin density's size, which is 2.53 μB per atom, changes by −0.83% when squeezed and by +0.86% when stretched, so d ln m/d ln V is 0.42. The net moment changes by −0.123 and +0.135 μB per formula unit."]}, "run_times": {"this_property": ["r²SCAN relaxation in a fixed cell, 5 runs (8 atoms, 980 k-points, spin-polarised): from 17 s to 31 s (both of those: 3 steps) on 16 vCPUs, summing to 2.0 min."]}}